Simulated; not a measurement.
{"material": "amorphous Al₀.₉P₀.₁O₁.₆ on Ge", "family": "amorphous insulators on silicon, germanium and other cubic channels", "design": {"channel": "Ge", "host": "Al", "guest": "P", "share": 0.1, "nitrogen": 0}, "what": "one cell of amorphous Al₀.₉P₀.₁O₁.₆", "formula": "Al43O77P5", "method": "Quenched from the melt with the learned potential PET-MAD, which also gave the vibrations, and relaxed with its cell in r²SCAN (our DFT code). The gap with vibrations is from one snapshot, so its difference from the gap at rest is noisy. A gap is at Γ. It passes over one filled level for every 20 anions, and up to as many empty ones that are spread over fewer than ten atoms. Our DFT code is version 0.2.0, and VASP is version 6.6.1, in our patched build r10. PET-MAD gives forces in two ways, as the gradient of its energy and by a quicker direct prediction, which needn't agree with it. This cell was quenched with the gradient, and the glasses in the method's own check against measurements with the direct forces. The optical permittivity is from r²SCAN in VASP.", "check_against_measurements": {"summary": "This method failed its check, against internal photoemission from one group on 12 channels and photoemission from seven groups on silicon. Between channels, a change in the insulator's conduction edge over the channel's valence edge was 0.68 eV off (root mean square), where 0.5 was allowed and predicting no change gives 0.70. A change of insulator was 0.69 eV off for electrons, against 0.64, and 0.87 for holes, against 0.92. Without silica, both were about twice as far off as predicting no change. Against internal photoemission, the conduction edges of insulators other than silica lay 0.5 eV too low on silicon, on average, and 0.5 eV too high on germanium. Barriers for holes were 0.7 eV too high on average, and Al₂O₃'s and HfO₂'s on silicon 0.9 to 2.3 eV too high. Nine of the alloy channels weren't compared, SiGe among them. The channel's gap, which the barrier for electrons subtracts, is unchecked, as are the density, the permittivity and the bonds.", "properties": {}}, "caveats": ["By our own rule, a cell is partly crystallised if its cations' strongest Bragg peak is over half a perfect crystal's. Glassy ones have 0.15 to 0.4 of it, and some lie between.", "The hybrid's gaps of these glasses can miss those of real films by about 2 eV either way. Silica's is 9.9 eV against a measured 8.9 (Afanas'ev and Stesmans, 2000)."], "quench_ps": 13.8, "partly_crystallised": false, "density_g_cm3": 2.681, "optical_permittivity_zz": 2.483, "gap_ev": {"r2scan": 4.362, "hse06": 5.436, "dielectric_dependent_pbe0": 7.695, "dielectric_dependent_pbe0_with_vibrations": 7.534}, "cations": {"Al": {"anions_around": 4.372, "median_bond_angstrom": 1.788}, "P": {"anions_around": 4.0, "median_bond_angstrom": 1.529}}, "largest_force_left_ev_angstrom": 0.041, "structure_from_learned_potential": {"lattice_angstrom": [[11.658, 0.0, 0.0], [0.0, 11.658, 0.0], [0.0, 0.0, 11.658]], "sites_fractional": [["O", 0.4612, 0.2168, 0.6825], ["O", 0.0971, 0.2419, 0.8399], ["O", 0.1307, 0.8382, 0.5901], ["O", 0.4336, 0.2668, 0.1028], ["O", 0.5691, 0.2611, 0.4879], ["O", 0.4854, 0.5019, 0.04], ["O", 0.0027, 0.4082, 0.38], ["Al", 0.9135, 0.972, 0.88], ["O", 0.7682, 0.7341, 0.2721], ["O", 0.6216, 0.6321, 0.6989], ["O", 0.0231, 0.6137, 0.5136], ["O", 0.1732, 0.9829, 0.398], ["O", 0.4754, 0.3629, 0.8343], ["O", 0.2175, 0.1246, 0.022], ["Al", 0.2897, 0.737, 0.9546], ["O", 0.9829, 0.7821, 0.1379], ["Al", 0.8924, 0.1037, 0.6318], ["Al", 0.751, 0.0386, 0.0668], ["P", 0.6268, 0.7346, 0.7784], ["P", 0.6418, 0.3713, 0.5072], ["O", 0.0868, 0.4876, 0.8314], ["Al", 0.4776, 0.4042, 0.1565], ["Al", 0.0118, 0.3134, 0.2574], ["Al", 0.3798, 0.8706, 0.1401], ["Al", 0.1714, 0.3665, 0.8419], ["P", 0.6768, 0.6525, 0.2258], ["Al", 0.7364, 0.3904, 0.2633], ["O", 0.7263, 0.5327, 0.2288], ["O", 0.1963, 0.5852, 0.6532], ["Al", 0.5091, 0.2005, 0.829], ["Al", 0.4548, 0.8489, 0.5818], ["Al", 0.4947, 0.1446, 0.5542], ["O", 0.0913, 0.035, 0.2094], ["O", 0.8186, 0.2138, 0.774], ["Al", 0.3114, 0.6401, 0.7329], ["P", 0.2849, 0.2351, 0.4745], ["Al", 0.5788, 0.2115, 0.098], ["O", 0.2437, 0.7654, 0.8081], ["O", 0.092, 0.4099, 0.5847], ["O", 0.3496, 0.0131, 0.187], ["Al", 0.6395, 0.9889, 0.6795], ["O", 0.7687, 0.0159, 0.6136], ["Al", 0.2128, 0.88, 0.7178], ["O", 0.0185, 0.1993, 0.3578], ["P", 0.2564, 0.4058, 0.3018], ["O", 0.024, 0.2451, 0.1141], ["Al", 0.8728, 0.8372, 0.2288], ["O", 0.5736, 0.4835, 0.5047], ["O", 0.5309, 0.9994, 0.5743], ["O", 0.7041, 0.9587, 0.3832], ["Al", 0.1293, 0.7321, 0.1833], ["Al", 0.0075, 0.7319, 0.9972], ["O", 0.7512, 0.7596, 0.8102], ["Al", 0.0711, 0.5427, 0.3934], ["Al", 0.2924, 0.0236, 0.93], ["O", 0.4064, 0.5097, 0.6472], ["O", 0.5851, 0.8487, 0.7209], ["O", 0.3647, 0.1336, 0.476], ["O", 0.8627, 0.3389, 0.2069], ["Al", 0.0417, 0.5386, 0.6636], ["O", 0.518, 0.8675, 0.2399], ["O", 0.7028, 0.3614, 0.623], ["Al", 0.0256, 0.0433, 0.3687], ["Al", 0.0306, 0.2971, 0.4915], ["O", 0.9004, 0.4655, 0.7265], ["O", 0.6127, 0.3351, 0.188], ["O", 0.7708, 0.923, 0.1547], ["O", 0.7305, 0.3706, 0.4098], ["Al", 0.3225, 0.2315, 0.0083], ["Al", 0.5157, 0.611, 0.5885], ["O", 0.3386, 0.3395, 0.5356], ["O", 0.4109, 0.718, 0.6523], ["O", 0.3914, 0.1373, 0.9056], ["O", 0.55, 0.742, 0.5014], ["O", 0.7724, 0.0037, 0.919], ["Al", 0.0805, 0.1119, 0.0839], ["O", 0.9847, 0.6814, 0.7075], ["O", 0.6493, 0.6813, 0.0995], ["Al", 0.9435, 0.4826, 0.8742], ["O", 0.8734, 0.8155, 0.5379], ["Al", 0.891, 0.7177, 0.8122], ["O", 0.6155, 0.0945, 0.7839], ["O", 0.1544, 0.7076, 0.029], ["Al", 0.4135, 0.3614, 0.6928], ["O", 0.6084, 0.2174, 0.9506], ["O", 0.0125, 0.0493, 0.9644], ["O", 0.2685, 0.3729, 0.731], ["Al", 0.9992, 0.7522, 0.5712], ["O", 0.563, 0.6533, 0.2928], ["Al", 0.2405, 0.4515, 0.5973], ["O", 0.5574, 0.7116, 0.8875], ["O", 0.3688, 0.4485, 0.2498], ["Al", 0.5228, 0.6542, 0.024], ["O", 0.2828, 0.2773, 0.3448], ["O", 0.3447, 0.5953, 0.8801], ["Al", 0.7299, 0.1539, 0.8761], ["O", 0.9491, 0.0426, 0.5038], ["O", 0.0955, 0.6304, 0.2792], ["O", 0.1664, 0.2109, 0.5173], ["O", 0.1591, 0.3874, 0.2189], ["O", 0.24, 0.8283, 0.214], ["O", 0.9303, 0.9238, 0.3334], ["O", 0.2765, 0.367, 0.9605], ["O", 0.8003, 0.1755, 0.0353], ["Al", 0.6437, 0.9553, 0.2506], ["Al", 0.8308, 0.9408, 0.4705], ["O", 0.3252, 0.8924, 0.9875], ["Al", 0.3953, 0.4587, 0.9201], ["Al", 0.0799, 0.101, 0.8304], ["O", 0.1957, 0.0023, 0.8126], ["Al", 0.2442, 0.8956, 0.4964], ["O", 0.3717, 0.8372, 0.434], ["O", 0.9578, 0.8312, 0.892], ["O", 0.2238, 0.4814, 0.4058], ["Al", 0.8381, 0.3343, 0.6855], ["O", 0.3224, 0.9277, 0.6257], ["O", 0.9234, 0.6249, 0.9292], ["O", 0.9214, 0.2513, 0.5881], ["Al", 0.8882, 0.2919, 0.0646], ["Al", 0.4985, 0.7764, 0.3644], ["O", 0.8765, 0.3905, 0.9617], ["O", 0.9672, 0.036, 0.7511], ["Al", 0.2235, 0.9764, 0.2538], ["O", 0.401, 0.7255, 0.0725], ["O", 0.6228, 0.0758, 0.1483]]}, "structure_after_r2scan": {"lattice_angstrom": [[11.71, -0.191, 0.126], [-0.191, 11.49, -0.098], [0.126, -0.098, 11.729]], "sites_fractional": [["O", 0.4597, 0.218, 0.6822], ["O", 0.0965, 0.2403, 0.845], ["O", 0.126, 0.8387, 0.5894], ["O", 0.4312, 0.2674, 0.1004], ["O", 0.5736, 0.258, 0.4883], ["O", 0.4864, 0.5049, 0.0395], ["O", 0.0044, 0.4063, 0.3821], ["Al", 0.9064, 0.9686, 0.881], ["O", 0.7632, 0.7374, 0.2733], ["O", 0.6227, 0.6354, 0.6967], ["O", 0.0261, 0.6127, 0.5148], ["O", 0.1738, 0.9821, 0.3967], ["O", 0.4763, 0.3677, 0.8328], ["O", 0.2148, 0.1217, 0.0218], ["Al", 0.2905, 0.7381, 0.9541], ["O", 0.9822, 0.7801, 0.1397], ["Al", 0.8941, 0.1017, 0.6344], ["Al", 0.747, 0.0368, 0.0642], ["P", 0.6324, 0.7368, 0.7807], ["P", 0.6447, 0.3731, 0.5075], ["O", 0.0917, 0.4883, 0.8329], ["Al", 0.4802, 0.4063, 0.1544], ["Al", 0.0093, 0.3105, 0.2594], ["Al", 0.3807, 0.8738, 0.1397], ["Al", 0.173, 0.3671, 0.8452], ["P", 0.6739, 0.6533, 0.2228], ["Al", 0.7349, 0.3919, 0.2605], ["O", 0.7236, 0.5336, 0.2193], ["O", 0.1998, 0.5868, 0.6533], ["Al", 0.5093, 0.2047, 0.8279], ["Al", 0.4467, 0.8504, 0.5748], ["Al", 0.4928, 0.1431, 0.5549], ["O", 0.0941, 0.0329, 0.21], ["O", 0.818, 0.2143, 0.7726], ["Al", 0.3146, 0.6413, 0.7346], ["P", 0.287, 0.2347, 0.4724], ["Al", 0.5732, 0.2082, 0.0982], ["O", 0.244, 0.7659, 0.8084], ["O", 0.0949, 0.4086, 0.5843], ["O", 0.3542, 0.0179, 0.1884], ["Al", 0.6385, 0.9911, 0.6782], ["O", 0.7684, 0.0151, 0.6112], ["Al", 0.2086, 0.8763, 0.7166], ["O", 0.0177, 0.1964, 0.3581], ["P", 0.2588, 0.4042, 0.3006], ["O", 0.0197, 0.2402, 0.1174], ["Al", 0.8712, 0.8396, 0.2272], ["O", 0.5731, 0.482, 0.5112], ["O", 0.5285, 0.9967, 0.5766], ["O", 0.7065, 0.9621, 0.3839], ["Al", 0.1272, 0.7318, 0.1823], ["Al", 0.0086, 0.7321, 0.9981], ["O", 0.7574, 0.7554, 0.8124], ["Al", 0.0757, 0.5424, 0.3938], ["Al", 0.2895, 0.0221, 0.9272], ["O", 0.4055, 0.5138, 0.6505], ["O", 0.5965, 0.8529, 0.7314], ["O", 0.3659, 0.1333, 0.4743], ["O", 0.8626, 0.3395, 0.2086], ["Al", 0.0452, 0.5404, 0.6617], ["O", 0.5172, 0.8681, 0.2424], ["O", 0.708, 0.3646, 0.6196], ["Al", 0.0279, 0.0409, 0.3712], ["Al", 0.0323, 0.2949, 0.49], ["O", 0.9053, 0.4654, 0.7278], ["O", 0.6099, 0.334, 0.1883], ["O", 0.7737, 0.9272, 0.1554], ["O", 0.7299, 0.3786, 0.4067], ["Al", 0.3204, 0.2323, 0.0075], ["Al", 0.517, 0.6154, 0.5897], ["O", 0.3404, 0.3416, 0.535], ["O", 0.4157, 0.7246, 0.6575], ["O", 0.3883, 0.1396, 0.902], ["O", 0.545, 0.7437, 0.4968], ["O", 0.7649, 0.0005, 0.9165], ["Al", 0.0779, 0.1075, 0.0857], ["O", 0.9867, 0.6837, 0.7074], ["O", 0.6496, 0.6877, 0.0995], ["Al", 0.9487, 0.4786, 0.8739], ["O", 0.8691, 0.8099, 0.5348], ["Al", 0.894, 0.7124, 0.8158], ["O", 0.6143, 0.1003, 0.7805], ["O", 0.1534, 0.7078, 0.0287], ["Al", 0.4135, 0.3634, 0.6933], ["O", 0.6053, 0.2184, 0.9515], ["O", 0.0061, 0.0469, 0.9669], ["O", 0.2683, 0.3701, 0.7316], ["Al", 0.9933, 0.7516, 0.5705], ["O", 0.5589, 0.6486, 0.2895], ["Al", 0.2422, 0.4498, 0.6016], ["O", 0.5617, 0.711, 0.889], ["O", 0.3705, 0.4509, 0.247], ["Al", 0.524, 0.6593, 0.0249], ["O", 0.288, 0.2762, 0.3437], ["O", 0.3454, 0.5978, 0.8806], ["Al", 0.7277, 0.1557, 0.8769], ["O", 0.9543, 0.0384, 0.5082], ["O", 0.0957, 0.6285, 0.2783], ["O", 0.1671, 0.2087, 0.513], ["O", 0.1623, 0.38, 0.2199], ["O", 0.2399, 0.8298, 0.2123], ["O", 0.9291, 0.9233, 0.3345], ["O", 0.2771, 0.3685, 0.961], ["O", 0.7964, 0.1758, 0.0311], ["Al", 0.6453, 0.9578, 0.2536], ["Al", 0.8305, 0.9384, 0.471], ["O", 0.3265, 0.8946, 0.9873], ["Al", 0.3969, 0.4625, 0.9211], ["Al", 0.0775, 0.0973, 0.8341], ["O", 0.1912, 0.999, 0.8136], ["Al", 0.2401, 0.8956, 0.4946], ["O", 0.3664, 0.8321, 0.433], ["O", 0.958, 0.8305, 0.8962], ["O", 0.226, 0.4822, 0.4035], ["Al", 0.8385, 0.3337, 0.6831], ["O", 0.3174, 0.9281, 0.6224], ["O", 0.9258, 0.6213, 0.9298], ["O", 0.9212, 0.2497, 0.5863], ["Al", 0.8895, 0.2899, 0.0664], ["Al", 0.4938, 0.7729, 0.3614], ["O", 0.8823, 0.3877, 0.9644], ["O", 0.9634, 0.0341, 0.754], ["Al", 0.2255, 0.9799, 0.2525], ["O", 0.4016, 0.7289, 0.0714], ["O", 0.6208, 0.0735, 0.1477]]}, "run_times": ["r²SCAN and HSE06 on the channel's crystal in our DFT code (8 atoms): 44 s on 16 vCPUs (Intel Xeon).", "melt and quench of the insulator on the channel with PET-MAD, 10 runs (255 atoms): 787 to 2,068 s each on 16 vCPUs (AMD EPYC, Intel Xeon).", "r²SCAN relaxation of the stack in our DFT code, 10 runs (255 atoms): 232 to 495 s each on 16 vCPUs (AMD EPYC, Intel Xeon).", "melt, quench and vibrations of the glass with PET-MAD, on its energy's gradient, 6 runs (125 atoms): 3,792 to 4,442 s each on 4 vCPUs (AMD EPYC).", "r²SCAN relaxation of the glass in our DFT code, 6 runs (125 atoms): 90 to 235 s each on 16 vCPUs (AMD EPYC, Intel Xeon).", "levels of the glass in our DFT code, once with HSE06 and twice with dielectric-dependent PBE0, 6 runs (125 atoms): 140 to 369 s each on 16 vCPUs (AMD EPYC, Intel Xeon)."]}